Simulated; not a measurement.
{"formula": "Ca16Si17N34", "space_group": "F-43m", "property": "barrier to an atom's migration", "of": {"atom": "Ca", "mechanism": "interstitial", "path": "the easiest"}, "method": {"name": "r²SCAN in a supercell, on paths from nudged elastic bands in the learned potential PET-OMat", "program": "The DFT code, with UPET 0.3.1 and ASE 3.30 for the paths", "known_error": ""}, "notes": ["The barrier is the least energy, above the lowest form of one isolated interstitial, at which the hops that were found join into an endless path. The energy to make the interstitial, its binding to other defects, and zero-point motion are left out.", "The supercell has 67 atoms and repeats every 10.6 Å, with the crystal's lattice held. The interstitial is neutral, since the crystal is a metal.", "The potential's own figures and the hops' lengths come from structures that the learned potential PET-OMat relaxed and DFT didn't. The potential was trained on PBE.", "Within one search, any second potential only recalculates the energies, with no atom moved, and its figures aren't given here.", "An element's sites are numbered in the order in which the structure lists them.", "The search follows a limited number of forms and hops, and can miss a lower path.", "Fixed settings of the search for hops, unless a run says otherwise: BFGS relaxes the defect's forms to 0.015 eV/Å or for 150 steps, whichever comes first. Each hop is first relaxed halfway along, in up to 5 of the roomiest ways past the atoms in between. Only hops that may bear on a barrier, and a few more, get a band, by one of those ways. Another way gets one only if its middle lies below that band's top, so a lower way can be missed. A band starts with 5 to 9 images between its ends, and has springs of 1 eV/Å² and the improved tangent. FIRE moves it to 0.3 eV/Å or for 25 steps, and then, with its top image climbing and looser limits for the others, to 0.04 eV/Å or for 80 steps. A band that passes a resting place is split there. A top image that hasn't settled is then moved on its own, by BFGS. A hop is given up if its ends relax to other places, if over 0.12 eV/Å is left on its top image, or if an atom jumps over 2.2 Å between images. In a larger cell BFGS relaxes each form and saddle to 0.01 eV/Å or for 110 steps, with a saddle kept from moving along its unstable mode, or along its band if none is found. It counts as lost there if its fastest atom's distance to one of its 4 nearest neighbours changes by over 0.3 Å. Any band still running 120 minutes into the search is stopped, and so is any relaxation at 180 minutes.", "Fixed settings of the denser bands in PET-OMat: up to 12 hops that still have no saddle, and may decide the easiest path or the barrier that was asked for, get such bands from two starts, and keep the lower. Those have 7 to 35 images between their ends, whatever number the run has set, and springs of 5 eV/Å². FIRE moves them whole for up to 250 steps, and only then do their top images climb, by BFGS. They are given up 220 minutes into the search, and in this potential the search's other two limits on time are 180 minutes longer than usual.", "Fixed settings of DFT's correction of a hop: it takes up to 10 quasi-Newton steps, which start from the potential's force constants and move no atom over 0.2 Å. They end once the next is predicted to change the energy by under 0.02 eV, or 0.06 after the last that is allowed, and that change is added. A saddle whose first forces reach 0.15 eV/Å (rms) is also tested by a step off it, if any step is left."], "caution": "Some of these results are doubtful; see the notes after them.", "structure": {"cell": {"a": 14.994}, "sites": [["Ca", "16e", 0.4229, 0.4229, 0.4229], ["Ca", "24f", 0.2117, 0, 0], ["Ca", "24g", 0.503, 0.25, 0.25], ["Si", "4a", 0, 0, 0], ["Si", "16e", 0.1346, 0.1346, 0.1346], ["Si", "16e", 0.3196, 0.3196, 0.3196], ["Si", "16e", 0.6366, 0.6366, 0.6366], ["Si", "16e", 0.8224, 0.8224, 0.8224], ["N", "4c", 0.25, 0.25, 0.25], ["N", "4d", 0.75, 0.75, 0.75], ["N", "16e", 0.0682, 0.0682, 0.0682], ["N", "16e", 0.5728, 0.5728, 0.5728], ["N", "48h", 0.1161, 0.1161, 0.2493], ["N", "48h", 0.1157, 0.1157, 0.75]], "relaxed_in": "r²SCAN", "starting_structure": "a calculated one from the Materials Project"}, "values": {"barrier_eV": 1.3, "path_crosses_the_crystal": "in all three directions", "hops_calculated_in_DFT": [{"between": "form A and form A", "length_Å": 3.87, "saddle_above_the_lowest_form_eV": 1.11}, {"between": "form A and form B", "atoms_move_by_Å": [2.72, 2.31, 1.4], "saddle_above_the_lowest_form_eV": 1.3}, {"between": "form A and form B", "atoms_move_by_Å": [2.72, 2.31, 1.4], "saddle_above_the_lowest_form_eV": 1.3}], "energy_above_the_lowest_form_eV": {"form A": 0.0, "form B": 1.24}, "neighbours_of_the_atom_that_moves_farthest": {"at_the_limiting_saddle": "4 N at 2.18 to 2.35 Å and 2 Si at 2.63 to 2.86 Å", "nearest_other_atom_there": "Ca at 2.66 Å", "nearest_N_there_had_they_not_moved": "1.87 to 2.88 Å", "nearest_N_when_it_is_on_its_lattice_site": "6 at 2.52 to 2.59 Å"}, "by_the_learned_potential_alone": {"barrier_without_size_correction_eV": null, "energies_along_the_limiting_hop_without_size_correction_eV": [0.0, 0.16, 0.59, 1.05, 0.96, 1.23, 1.17], "limiting_hop_bows_by_Å": 0.4}}, "ground_state": {"method": "r²SCAN", "program": "dft", "energy_above_hull_meV_per_atom": 48, "magnetic_order": "ferromagnetic"}, "notes_on_the_results": {"notes": ["As the potential relaxes it in this supercell, without DFT, the interstitial can rest in several forms. Form A is at (0.08, 0.08, 0.89), with 6 N at 2.27 to 2.65 Å and 2 Si at 2.48 to 2.58 Å. Form B, which is 1.17 eV higher, is a pair of Ca atoms 2.72 Å apart, in place of one on a site of Ca1.", "As the potential relaxes it, form A has equivalent places 0.6 Å apart, which the search counts as one. No saddle was sought for the step between them, so if the path needs that step, the barrier may be higher.", "The barrier isn't corrected for the strain between the defect and its periodic copies, which is often worth 0.1 eV. The potential's correction, from a cell of 268 atoms (15.0 Å), wasn't applied, since its energies shift there against each other by up to 0.38 eV, which is more than strain would explain, so the cell's size may matter more than usual. With the larger cell's energies, the potential's own barrier would go from 1.23 to 1.56 eV. No elastic band was run there, and its forms and saddles were only relaxed again, so one of them may have turned into another.", "In the potential, and before any correction for the cell's size, the limiting hop has a resting place on the way, 0.26 eV below the saddle.", "The interstitial and the saddle were both started with a spin, and ended with none.", "On the potential's interstitial and saddle, r²SCAN found forces of 0.21 eV/Å (rms). Relaxing them in r²SCAN moved atoms by up to 0.06 Å. That took 1 step for the interstitial and 1 step for the saddle.", "Of 19 candidate hops, the potential has a finished band for 11. With no correction for the cell's size, it has the limiting hop's top at 1.23 eV. The lowest hop that this calculation left to the potential is one from form B to form B, in which 2 atoms move together, by 1.95 and 0.78 Å, with its top at 1.22 eV. Those with no finished band include one from form B to form B, in which 4 atoms move, by 4.27, 2.77, 1.42 and 1.40 Å, whose roughly relaxed middle lies at 1.63 eV.", "The potential's own barrier has no value, since the interstitial's forms shift against each other by 0.38 eV between supercells of 67 and 268 atoms. Taken as they stand, its energies give 1.23 eV in this supercell. PET-OMat takes no spins as input, and learned mostly from parallel ones.", "The remaining notes are on the crystal's structure and ground state.", "DFT often gives a metal weak moments that the real one lacks, so this one's may not be real.", "The ground state's Fermi level lies about 0.4 eV below a gap of about 3.0 eV, with 2 holes between them for every 67 atoms. A functional without exact exchange, or a high symmetry, can spread out a carrier that the real crystal traps."]}, "run_times": {"this_property": ["The learned potential PET-OMat, relaxations and nudged elastic bands for an interstitial's hops, then single points of the smaller cell in MACE-MPA-0 (68 atoms, at least 11 paths, minima and saddles relaxed again with 269 atoms): 36 min on 16 vCPUs (Intel Xeon).", "The learned potential PET-OMat, finite-difference Hessian to precondition DFT's steps, 5 runs (68 atoms): 41 to 58 s each on 4 vCPUs, summing to 4.0 min.", "r²SCAN single point, 26 runs (68 atoms, 4×4×4 k-mesh, spin-polarised): 94 s to 8.1 min each on 16 vCPUs, summing to 93 min.", "Together these used 35 vCPU-hours."]}}